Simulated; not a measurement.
{"subject": "Diffusion of one Al adatom at a B step (with a triangular microfacet), with Zn in every second site of its edge, of Al(111)", "series": ["Al adatoms at a B step (with a triangular microfacet) of Al(111), with a solute in its edge, in which the solute changes"], "substrate": "The cell has Al₉₄Zn₂ and one adatom, in 11.28 × 13.23 Å at 90°, and is 25.3 Å high. It was cut from the fcc crystal (a = 3.990 Å in r²SCAN+rVV10), with close-packed rows along x, and its lowest 48 atoms are held. The slab is the vicinal (3 3 2) face, whose straight steps have no kinks and lie only five or six rows apart. The added element's arrangement is a chosen model, and wasn't compared with others, such as mixed, clustered or misfitted ones. The clean slab was relaxed in each semilocal method, also from one random shake, which found nothing lower by over 0.02 eV. No other reconstruction was tried, whatever the real face does.", "method": {"r²SCAN+rVV10": "Plane-wave PAW in the DFT code, with a cutoff of 450 eV (the middle of a smooth one), 3 × 3 k-points centred on Γ, Gaussian smearing of 0.15 eV extrapolated to zero, and a dipole correction. Sites and saddles were run without spin, unless a test of each found a lower magnetic state. Each site and saddle is converged to 0.03 eV/Å on DFT's own forces, and each saddle's DFT curvature along its path is negative or nearly zero, unless a doubt says otherwise. Forces had an SCF tolerance of 1e-6 eV an atom, which is looser than the default. Each energy had the default, and the program's search for lower electronic states.", "PBEsol": "Converged in the same way at its own lattice constant (+0.6%), with a cutoff of 420 eV. r²SCAN+rVV10's points didn't give its barriers, so it had a search of its own, from those paths.", "RPBE": "Converged in the same way at its own lattice constant (+1.9%), with a cutoff of 420 eV. r²SCAN+rVV10's points didn't give its barriers, so it had a search of its own, from those paths.", "search": "The learned potential PET-MAD-S v1.6.0, corrected to this case's 57 r²SCAN+rVV10 points, proposed the structures. From 23 unlike places it found 8 sites and traced 9 paths between sites, and 4 exchanges with one surface atom, of which DFT followed the lowest if it came within about 0.6 eV of the hops. Every energy here is DFT's, but which sites a saddle joins, and the stability of each point in other directions, rest on that corrected potential.", "left_out": "The energies have no zero-point or thermal part, and no spin–orbit coupling. The cell is neutral, and the surface has no defects but those named."}, "known_errors": ["Against 5 measured barriers along steps, r²SCAN+rVV10's median error is 35% (0.27 eV), and against 10 measured Ehrlich–Schwoebel barriers it is 0.15 eV (120% of their mean size), with 0.68 eV the worst. PBEsol's are 39% and 136%, and RPBE's 30% and 98%. Always guessing the median measured value would err by 18% and 0.05 eV (44%), so both miss our marks. It was noticed afterwards that one measured descent probably counts from a trap at the step's brink. Counted so, r²SCAN+rVV10's median error falls to 0.10 eV (85%), which still misses. Real steps have kinks, at which descent can be easier. On flat faces, mostly of metals, r²SCAN+rVV10's barriers have a median error of 26% against 87 measurements, which misses our mark of 20%.", "Against 26 measured adsorption energies of metal atoms, nearly all on metals, r²SCAN+rVV10's median error is 26% (0.53 eV; always guessing the measured median gives 15%), and it binds too strongly in 21. That misses our mark of 10%.", "A harder search from other starts, begun on another potential, was made for 7 random cases of this sort (1 slower one had not ended, and may do worse). It changed none of 27 barriers by over 0.03 eV, and 1 more had a value in only one of the searches. Rearranged structures are only met by chance, and it met one over 0.1 eV below the usual search's lowest in none of those cases.", "In 4 random cases at steps, one more layer with a finer k-mesh and more vacuum changed barriers by a mean of 0.02 eV (4% of their mean size) and at most 0.05 eV, and adsorption energies by a mean of 0.01 eV (1% or less of their mean size) and at most 0.01 eV. It changed one case's Ehrlich–Schwoebel barriers by more, from +0.09 to -0.06 eV by a hop, and from -0.07 to -0.16 by exchange. Wider terraces weren't tried. "], "meanings": "An adsorption energy is from the clean slab and the free atom, and is negative where the atom binds. The terrace's hop runs along the step, between the first and second rows behind the edge's own, though here its highest saddle lies between the second and the third in RPBE. A barrier for descending counts from the lowest site at the brink, or from the terrace's if the brink has none. An Ehrlich–Schwoebel barrier is the descent's saddle less that of the terrace's hop. In an exchange the adatom takes the place of an atom of the edge, and pushes it out to the step's foot. Exchange on the terrace and along the foot isn't covered, though on some (100) faces it is the terrace's easier move. Here the descents count from the brink in r²SCAN+rVV10, but from the terrace in PBEsol and RPBE, so those barriers aren't like for like.", "doubts": ["Some of these results are doubtful; see the notes after them."], "energies_eV": {"barrier for hopping on the terrace": {"r²SCAN+rVV10": 0.116, "RPBE": 0.01}, "barrier for hopping along the step's foot": {"r²SCAN+rVV10": 0.403, "PBEsol": 0.382, "RPBE": 0.325}, "barrier for descending by a hop": {"r²SCAN+rVV10": 0.048, "PBEsol": 0.153, "RPBE": 0.196}, "Ehrlich–Schwoebel barrier, by a hop": {"RPBE": 0.186}, "barrier for descending by exchange": {"r²SCAN+rVV10": 0.0, "PBEsol": 0.205, "RPBE": 0.196}, "Ehrlich–Schwoebel barrier, by exchange": {"RPBE": 0.186}, "energy at the step's foot, from the terrace": {"r²SCAN+rVV10": -0.666}, "adsorption energy at the step's foot": {"r²SCAN+rVV10": -3.397, "PBEsol": -3.485, "RPBE": -2.837}, "adsorption energy in the rearranged structure": {"r²SCAN+rVV10": -3.536}}, "agreement_between_methods": ["The barrier for hopping along the step's foot spans 0.078 eV among these 3 methods, or 21% of their mean size.", "The adsorption energy at the step's foot spans 0.648 eV among these 3 methods, or 20% of their mean size.", "Of descent by a hop and descent by exchange, descent by a hop is lower in PBEsol, while descent by exchange is lower in r²SCAN+rVV10, while the two lie within 0.02 eV in RPBE.", "They agree on the sign of each energy that more than one of them gives."], "rates_per_second": {"about": "At 25, 100, 250 and 400 °C, for crossing one copy of that saddle from the site that its barrier counts from, by transition-state theory with no tunnelling or recrossing. Every method takes r²SCAN+rVV10's prefactors, which treat the adatom alone, on a held slab, as a quantum harmonic oscillator. The prefactors haven't been checked against measurements, and an error of 0.1 eV in a barrier changes a rate 49-fold at 25 °C and 5.6-fold at 400 °C.", "hopping on the terrace": {"prefactor": "3.5e12, 3.5e12, 3.5e12, 3.5e12 (from vibrations of 2.9, 4.9 and 6.5 THz at the site, and 4.2 and 6.2 THz across the saddle)", "note": "The barrier is under 3 kT from 25 °C in RPBE, and from 250 °C in r²SCAN+rVV10 and PBEsol. The motion is then no longer by separate hops, and the rate is only a scale.", "r²SCAN+rVV10": "3.9e10, 9.5e10, 2.7e11, 4.7e11", "PBEsol": "4.9e10, 1.1e11, 3.0e11, 5.2e11", "RPBE": "2.4e12, 2.6e12, 2.8e12, 2.9e12", "fastest_over_slowest": "62, 27, 10, 6.2"}, "hopping along the step's foot": {"prefactor": "3.6e12, 3.6e12, 3.6e12, 3.6e12 (from vibrations of 4.1, 6.2 and 6.3 THz at the site, and 5.4 and 8.2 THz across the saddle)", "r²SCAN+rVV10": "5.6e5, 1.3e7, 4.7e8, 3.5e9", "PBEsol": "1.3e6, 2.5e7, 7.6e8, 5.0e9", "RPBE": "1.2e7, 1.5e8, 2.7e9, 1.3e10", "fastest_over_slowest": "21, 11, 5.6, 3.8"}, "descending by a hop": {"prefactor": "2.6e12, 2.7e12, 2.7e12, 2.7e12 (from vibrations of 3.4, 6.1 and 6.2 THz at the site, and 5.8 and 8.2 THz across the saddle)", "note": "The barrier is under 3 kT from 25 °C in r²SCAN+rVV10, and from 400 °C in PBEsol. The motion is then no longer by separate hops, and the rate is only a scale.", "r²SCAN+rVV10": "4.1e11, 6.0e11, 9.2e11, 1.2e12", "PBEsol": "6.9e9, 2.3e10, 9.0e10, 1.9e11", "RPBE": "1.3e9, 6.0e9, 3.5e10, 9.1e10", "fastest_over_slowest": "3.2e2, 1.0e2, 27, 13"}, "descending by exchange": {"prefactor": "3.5e12, 3.5e12, 3.5e12, 3.5e12 (assumed to be that for hopping on the terrace, so these rates may be tenfold off or more)", "note": "The barrier is under 3 kT from 25 °C in r²SCAN+rVV10. The motion is then no longer by separate hops, and the rate is only a scale.", "r²SCAN+rVV10": "3.5e12, 3.5e12, 3.5e12, 3.5e12", "PBEsol": "1.2e9, 6.0e9, 3.7e10, 1.0e11", "RPBE": "1.7e9, 7.9e9, 4.5e10, 1.2e11", "fastest_over_slowest": "2.9e3, 5.9e2, 94, 34"}}, "sites_and_saddles_in_r²SCAN+rVV10": {"terrace site": {"nearest_neighbours_A": "2 Al at 2.62, 1 Al at 2.75", "distance_beyond_the_edge's_row_A": -4.29, "height_over_the_edge's_row_A": 2.03, "most_displaced_atom_of_the_slab": "Al, by 0.14 Å", "adatom's_Hirshfeld_moment_muB": 0.0, "change_in_the_work_function_eV": 0.07, "atoms_around_the_adatom_A": "Al 0.00 0.00 0.00; Al 1.54 -0.13 -2.12; Al -1.55 -0.13 -2.11; Al 0.00 2.24 -1.59; Al -0.01 -2.46 -2.44; Al 2.86 2.29 -1.66; Al -2.87 2.29 -1.66"}, "saddle on the terrace": {"energy_over_the_terrace_site_eV": 0.116, "nearest_neighbours_A": "1 Al at 2.65, 1 Al at 2.66, 1 Al at 2.78", "distance_beyond_the_edge's_row_A": -3.26, "height_over_the_edge's_row_A": 2.1, "most_displaced_atom_of_the_slab": "Al, by 0.13 Å", "adatom's_Hirshfeld_moment_muB": 0.0, "change_in_the_work_function_eV": 0.09, "adatom's_rough_share_of_the_motion_along_the_path": 0.74, "atoms_around_the_adatom_A": "Al 0.00 0.00 0.00; Al -0.30 -1.20 -2.35; Al 1.24 1.34 -1.93; Al -1.68 1.23 -1.84; Al 2.53 -1.11 -2.25; Al -0.26 3.60 -1.49; Al -3.11 -1.13 -2.32"}, "site at the brink": {"energy_over_the_terrace_site_eV": 0.135, "nearest_neighbours_A": "1 Zn at 2.48, 1 Al at 2.60, 1 Al at 2.82, 1 Al at 2.88", "distance_beyond_the_edge's_row_A": -0.82, "height_over_the_edge's_row_A": 1.69, "most_displaced_atom_of_the_slab": "Zn, by 0.62 Å", "adatom's_Hirshfeld_moment_muB": 0.0, "change_in_the_work_function_eV": 0.05, "atoms_around_the_adatom_A": "Al 0.00 0.00 0.00; Zn -0.96 1.56 -1.66; Al 0.95 -1.39 -1.98; Al 2.19 1.01 -1.46; Al -1.94 -1.13 -1.81; Al -0.61 0.08 -4.02; Al -3.60 1.22 -1.57"}, "saddle of the descent by a hop": {"energy_over_the_terrace_site_eV": 0.183, "nearest_neighbours_A": "1 Zn at 2.40, 1 Al at 2.51", "distance_beyond_the_edge's_row_A": 0.64, "height_over_the_edge's_row_A": 1.45, "most_displaced_atom_of_the_slab": "Al, by 0.51 Å", "adatom's_Hirshfeld_moment_muB": 0.0, "change_in_the_work_function_eV": 0.04, "adatom's_rough_share_of_the_motion_along_the_path": 0.96, "atoms_around_the_adatom_A": "Al 0.00 0.00 0.00; Zn -1.76 -0.39 -1.58; Al 2.02 -0.33 -1.45; Al 0.13 -2.45 -1.85; Al 0.11 0.92 -3.11; Al -2.77 -2.75 -1.97"}, "saddle of the descent by exchange": {"energy_over_the_terrace_site_eV": 0.135, "nearest_neighbours_A": "1 Zn at 2.47, 1 Al at 2.59, 1 Al at 2.81, 1 Al at 2.86", "distance_beyond_the_edge's_row_A": -0.8, "height_over_the_edge's_row_A": 1.65, "most_displaced_atom_of_the_slab": "Zn, by 0.68 Å", "adatom's_Hirshfeld_moment_muB": 0.0, "change_in_the_work_function_eV": 0.04, "adatom's_rough_share_of_the_motion_along_the_path": 0.33, "atoms_around_the_adatom_A": "Al 0.00 0.00 0.00; Zn -0.97 1.59 -1.62; Al 0.97 -1.42 -1.94; Al 2.21 0.98 -1.42; Al -1.93 -1.14 -1.78; Al -0.60 0.05 -3.96; Al -3.59 1.20 -1.54"}, "site at the step's foot": {"energy_over_the_terrace_site_eV": -0.666, "nearest_neighbours_A": "1 Zn at 2.67, 1 Al at 2.67, 1 Al at 2.71, 1 Al at 2.73, 1 Al at 2.78", "distance_beyond_the_edge's_row_A": 2.31, "height_over_the_edge's_row_A": -0.14, "most_displaced_atom_of_the_slab": "Al, by 0.24 Å", "adatom's_Hirshfeld_moment_muB": 0.0, "change_in_the_work_function_eV": 0.02, "atoms_around_the_adatom_A": "Al 0.00 0.00 0.00; Zn -1.35 -2.28 -0.32; Al 0.14 -0.99 -2.47; Al -1.31 1.48 -1.85; Al 1.59 -2.20 -0.28; Al 1.54 1.44 -1.81; Al -2.70 -0.91 -2.28; Al 2.99 -0.91 -2.31; Al 0.13 3.88 -1.51"}, "saddle along the step's foot": {"energy_over_the_terrace_site_eV": -0.263, "nearest_neighbours_A": "1 Al at 2.54, 1 Al at 2.55, 2 Al at 2.89", "distance_beyond_the_edge's_row_A": 2.4, "height_over_the_edge's_row_A": -0.1, "most_displaced_atom_of_the_slab": "Al, by 0.18 Å", "adatom's_Hirshfeld_moment_muB": 0.0, "change_in_the_work_function_eV": -0.01, "adatom's_rough_share_of_the_motion_along_the_path": 0.88, "atoms_around_the_adatom_A": "Al 0.00 0.00 0.00; Al 0.00 1.50 -2.05; Al 0.00 -2.54 -0.24; Al -1.42 -1.03 -2.30; Al 1.43 -1.03 -2.29; Al -2.83 1.39 -1.97; Al 2.83 1.39 -1.97; Zn -2.87 -2.46 -0.40; Zn 2.87 -2.46 -0.40"}, "rearranged structure": {"energy_over_the_terrace_site_eV": -0.805, "nearest_neighbours_A": "1 Zn at 2.65, 2 Al at 2.78, 2 Al at 2.80, 1 Al at 2.83, 2 Al at 2.92", "distance_beyond_the_edge's_row_A": 0.08, "height_over_the_edge's_row_A": -0.03, "most_displaced_atom_of_the_slab": "Zn, by 2.75 Å, with its neighbours 1 Al at 2.57, 1 Al at 2.64, 3 Al at 2.65 Å", "adatom's_Hirshfeld_moment_muB": 0.0, "change_in_the_work_function_eV": -0.01, "atoms_around_the_adatom_A": "Al 0.00 0.00 0.00; Zn -1.46 2.20 0.14; Al -1.45 -2.34 -0.38; Al -0.02 -1.14 -2.54; Al 1.39 -2.40 -0.39; Al 1.40 1.31 -2.04; Al 2.82 -0.06 -0.02; Al -2.92 -0.01 0.01; Al -1.45 1.21 -2.23; Al 2.79 -1.14 -2.54; Al -0.02 3.67 -1.54; Al -2.88 -1.15 -2.54"}}, "clean_surface": {"work_function_eV": {"r²SCAN+rVV10": 4.17, "PBEsol": 4.15, "RPBE": 4.01}}, "free_atom": {"moment_muB": {"r²SCAN+rVV10": 1.0, "PBEsol": 1.0, "RPBE": 1.0}}, "notes_on_the_results": {"doubts": ["The search met a structure in which the atom has gone beneath the surface, or displaced or reacted with its atoms, and which is 0.14 eV lower in r²SCAN+rVV10, 0.16 eV lower in PBEsol and 0.18 eV lower in RPBE. So any barriers are those of a metastable adatom. In r²SCAN+rVV10 that structure is the exchange's end."]}, "run_times": ["r²SCAN+rVV10 relaxation of a bulk metal in the DFT code (1 atoms): 7 s on 8 vCPUs (AMD EPYC).", "r²SCAN+rVV10 relaxation of a clean slab (96 atoms): 155 s on 16 vCPUs (AMD EPYC).", "search for sites and paths on the learned potential PET-MAD-S v1.6.0 (97 atoms): 897 s on 8 vCPUs (AMD EPYC).", "r²SCAN+rVV10 single points that steer the search in the DFT code, 8 runs (97 atoms): 9 to 19 s each on one H100.", "search for sites and paths on the learned potential PET-MAD-S v1.6.0, corrected to the DFT points so far, 14 runs (97 atoms): 363 to 2,239 s each on 8 vCPUs (AMD EPYC, Intel Xeon).", "r²SCAN+rVV10 points that settle a minimum, and its search for lower states, in the DFT code, 5 runs (97 atoms): 26 to 52 s each on one H100.", "r²SCAN+rVV10 points that settle a saddle, and its search for lower states, in the DFT code, 8 runs (97 atoms): 29 to 50 s each on one H100.", "r²SCAN+rVV10 single point of a clean slab, with the search for lower states, in the DFT code (96 atoms): 21 s on one H100.", "r²SCAN+rVV10 states of a free atom in the DFT code (1 atoms): 222 s on 8 vCPUs (AMD EPYC).", "r²SCAN+rVV10 single points for the adatom's vibrations in the DFT code, 6 runs (97 atoms): 16 to 29 s each on one H100.", "PBEsol relaxation of a bulk metal in the DFT code (1 atoms): 5 s on 8 vCPUs (AMD EPYC).", "PBEsol relaxation of a clean slab, 2 runs (96 atoms): 9 to 16 s each on one H100.", "PBEsol single point of a clean slab, with the search for lower states, in the DFT code (96 atoms): 25 s on one H100.", "PBEsol states of a free atom in the DFT code (1 atoms): 65 s on 8 vCPUs (AMD EPYC).", "PBEsol points that settle a minimum, and its search for lower states, in the DFT code, 5 runs (97 atoms): 22 to 35 s each on one H100.", "PBEsol points that settle a saddle, and its search for lower states, in the DFT code, 14 runs (97 atoms): 22 to 88 s each on one H100.", "PBEsol single points that steer the search in the DFT code, 6 runs (97 atoms): 9 to 18 s each on one H100.", "search for sites and paths on the learned potential PET-MAD-S v1.6.0, corrected to the DFT points so far (97 atoms): 870 s on 16 vCPUs (AMD EPYC).", "RPBE relaxation of a bulk metal in the DFT code (1 atoms): 6 s on 8 vCPUs (AMD EPYC).", "RPBE relaxation of a clean slab, 2 runs (96 atoms): 9 to 15 s each on one H100.", "RPBE single point of a clean slab, with the search for lower states, in the DFT code (96 atoms): 18 s on one H100.", "RPBE states of a free atom in the DFT code (1 atoms): 41 s on 8 vCPUs (AMD EPYC).", "RPBE points that settle a minimum, and its search for lower states, in the DFT code, 4 runs (97 atoms): 28 to 41 s each on one H100.", "RPBE points that settle a saddle, and its search for lower states, in the DFT code, 10 runs (97 atoms): 22 to 80 s each on one H100.", "RPBE single points that steer the search in the DFT code, 5 runs (97 atoms): 10 to 14 s each on one H100."]}